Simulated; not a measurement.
{"material": "amorphous Ga₇₅Co₂₅", "nominal_atomic_percent": {"Co": 25.0, "Ga": 75.0}, "how_its_cells_were_made": "The learned potential PET-OMat-S 1.0 cooled 6 melts of about 100 atoms (starting temperature 1200 to 1400 K) at 9 to 11 K/ps, with its pressure corrected to DFT's, to 45% of their starting temperature, and then to 300 K in a few ps. VASP, in r²SCAN at one k-point, with collinear spin from a ferromagnetic start, then relaxed each glass's atoms and volume at 0 K. So fast a quench leaves more disorder than a real glass has, and the composition may really crystallise or unmix.", "cell": "Number 1 of 6. One cell's values scatter about the glass's.", "atoms_in_the_cell": {"Co": 25, "Ga": 75}, "structure": {"method": "A learned potential's quench, relaxed in r²SCAN by VASP.", "cubic_cell_side_angstrom": 11.503, "positions_angstrom": {"Co": [[5.37, 5.83, 11.46], [1.04, 4.99, 0.1], [9.79, 0.65, 7.85], [0.81, 1.06, 11.4], [5.64, 11.34, 5.65], [9.53, 6.05, 6.03], [4.27, 10.66, 10.87], [6.34, 3.76, 3.44], [9.41, 7.98, 10.09], [1.05, 6.76, 7.1], [4.36, 2.42, 8.81], [6.29, 1.65, 1.66], [2.43, 8.87, 10.86], [11.47, 10.16, 4.93], [8.69, 8.26, 7.32], [9.93, 6.71, 3.56], [5.55, 7.68, 7.46], [9.43, 3.77, 0.15], [1.93, 3.09, 9.49], [2.57, 10.96, 5.74], [10.92, 2.31, 3.55], [5.05, 8.29, 2.87], [2.63, 10.41, 8.45], [2.43, 5.12, 5.47], [9.65, 7.87, 1.17]], "Ga": [[4.27, 9.65, 6.85], [5.91, 3.85, 1.05], [9.04, 2.92, 9.3], [10.79, 8.06, 5.82], [5.38, 6.14, 9.14], [5.24, 1.48, 11.01], [9.11, 5.57, 1.67], [7.49, 7.23, 11.47], [6.46, 1.34, 3.97], [10.35, 0.52, 10.2], [10.13, 4.39, 4.32], [5.69, 6.02, 2.42], [6.89, 9.6, 6.63], [6.4, 3.67, 8.34], [4.79, 8.26, 0.46], [2.35, 10.81, 0.83], [6.55, 10.35, 10.64], [3.26, 6.52, 3.63], [5.23, 1.91, 6.75], [7.71, 0.72, 6.46], [4.13, 9.97, 4.17], [8.43, 3.04, 2.42], [2.2, 2.9, 0.49], [10.32, 5.91, 10.8], [4.31, 4.09, 4.58], [7.94, 11.41, 1.96], [0.48, 11.13, 7.32], [3.02, 3.92, 7.42], [7.32, 6.16, 7.0], [10.63, 8.96, 3.05], [0.03, 8.39, 11.28], [3.72, 1.18, 4.65], [0.28, 6.62, 1.81], [0.96, 10.58, 10.05], [0.26, 4.59, 6.72], [1.65, 8.89, 6.3], [4.96, 0.07, 8.62], [2.54, 8.33, 1.86], [4.13, 2.37, 2.44], [1.21, 5.37, 9.17], [10.44, 6.92, 8.25], [1.71, 8.1, 8.82], [0.63, 6.29, 4.54], [10.28, 1.47, 1.2], [6.7, 9.99, 3.89], [7.76, 0.63, 9.14], [7.75, 5.51, 4.14], [9.9, 0.08, 3.71], [8.87, 9.82, 0.14], [7.13, 3.4, 5.63], [1.16, 1.16, 2.2], [9.12, 4.11, 7.18], [3.5, 6.64, 6.87], [1.69, 10.24, 3.38], [7.23, 8.3, 9.11], [7.65, 8.15, 2.45], [9.59, 10.33, 6.3], [2.77, 6.6, 11.04], [5.11, 10.99, 1.55], [11.37, 3.9, 1.83], [11.37, 3.14, 10.54], [9.59, 9.91, 8.84], [8.32, 7.96, 4.99], [4.08, 4.15, 10.32], [7.9, 1.9, 11.47], [1.31, 3.43, 4.44], [0.07, 2.31, 7.96], [4.37, 8.84, 9.3], [5.46, 7.57, 5.09], [3.23, 5.01, 1.51], [2.8, 0.91, 10.08], [9.89, 1.99, 5.72], [7.5, 4.79, 10.65], [2.59, 1.22, 7.52], [0.87, 0.86, 4.81]]}}, "density": {"method": "The volume that VASP's r²SCAN gave after the learned potential's quench.", "known_error": "Against 31 measured amorphous metals it was 3% high on average, and its root-mean-square error in a change was 9%.", "g_per_cm3": 7.31}}